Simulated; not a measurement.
{"formula": "Ni2Mo3O8", "space_group": "P6_3mc", "property": "shifts of the vibrations at Γ with pressure", "method": {"name": "harmonic modes at Γ, from force constants by displacements in r²SCAN+U, in cells with 2% less and more volume, with the shape and atoms relaxed, in the same magnetic order", "program": "The DFT code, with our own scripts for the modes and their slopes", "known_error": "We haven't tested a magnet's slopes against measurement, but in 14 insulators without moments, half of 62 measured slopes, all under 10 cm⁻¹ per GPa, were met within 0.4."}, "notes": ["A Grüneisen parameter is −d ln ν/d ln V, and a slope is that times the frequency over the bulk modulus, both at zero pressure and 0 K.", "In our tests, two codes' Grüneisen parameters differed by up to 0.15 for lines above 170 cm⁻¹, and mostly by up to 0.4 for those from 90 to 150, and none under 90 was compared. For a line near 90 cm⁻¹ that pressure softens fast, they were −5.9 and −4.4.", "Polar modes are taken at their transverse frequencies.", "The remaining notes are on the crystal's structure and ground state.", "A U works against bonds between atoms of Mo or W, and favours moments in their place. There are such bonds in this crystal, whose energy above the hull may therefore be much too high, unless the competing phases have them too.", "In our tests on oxides of divalent Mn or Ni, the gap in r²SCAN with a U was mostly too narrow, by up to 1.8 eV.", "r²SCAN+U can choose the wrong magnetic order, or give one to a crystal that really has none."], "caution": "The crystal's structure or ground state is in some doubt; see the notes after the results.", "structure": {"cell": {"a": 5.745, "c": 9.937}, "sites": [["Ni", "2b", "1/3", "2/3", 0], ["Ni", "2b", "1/3", "2/3", 0.438], ["Mo", "6c", 0.1455, 0.8545, 0.7007], ["O", "2a", 0, 0, 0.0584], ["O", "2b", "1/3", "2/3", 0.8027], ["O", "6c", 0.1691, 0.8309, 0.3165], ["O", "6c", 0.4886, 0.5114, 0.5843]], "relaxed_in": "r²SCAN+U (U = 2.4 eV on Ni and 2.7 eV on Mo)", "starting_structure": "a calculated one from the Materials Cloud three-dimensional crystals database, as copied in the data set Massive Atomic Diversity"}, "values": {"highest_mode_slope_cm-1_per_GPa": 3.7, "highest_mode_gruneisen_parameter": 0.85, "least_gruneisen_parameter_of_modes_from_50_cm-1": -1.8, "modes": [{"frequency_cm-1": 55, "symmetry": "E2", "allowed_in": "Raman", "gruneisen_parameter": -1.8, "slope_cm-1_per_GPa": -0.5, "kinetic_energy_and_motion": "Mo 65%, O 22%"}, {"frequency_cm-1": 148, "symmetry": "A2", "allowed_in": "neither Raman nor infrared", "gruneisen_parameter": 0.1, "slope_cm-1_per_GPa": 0.1, "kinetic_energy_and_motion": "Mo 90%"}, {"frequency_cm-1": 149, "symmetry": "B2", "allowed_in": "neither Raman nor infrared", "gruneisen_parameter": 0.4, "slope_cm-1_per_GPa": 0.3, "kinetic_energy_and_motion": "Mo 90%"}, {"frequency_cm-1": 158, "symmetry": "E2", "allowed_in": "Raman", "gruneisen_parameter": 0.8, "slope_cm-1_per_GPa": 0.6, "kinetic_energy_and_motion": "Ni 84%"}, {"frequency_cm-1": 164, "symmetry": "B1", "allowed_in": "neither Raman nor infrared", "gruneisen_parameter": 2.0, "slope_cm-1_per_GPa": 1.7, "kinetic_energy_and_motion": "Mo 77%, O 23%"}, {"frequency_cm-1": 165, "symmetry": "E1", "allowed_in": "Raman and infrared", "gruneisen_parameter": 0.3, "slope_cm-1_per_GPa": 0.3, "kinetic_energy_and_motion": "Ni 59%, Mo 32%"}, {"frequency_cm-1": 196, "symmetry": "E1", "allowed_in": "Raman and infrared", "gruneisen_parameter": 1.41, "slope_cm-1_per_GPa": 1.4, "kinetic_energy_and_motion": "Ni 46%, Mo 38%, O 16%"}, {"frequency_cm-1": 196, "symmetry": "E2", "allowed_in": "Raman", "gruneisen_parameter": 0.73, "slope_cm-1_per_GPa": 0.8, "kinetic_energy_and_motion": "Mo 60%, Ni 31%"}, {"frequency_cm-1": 207, "symmetry": "A1", "allowed_in": "Raman and infrared", "gruneisen_parameter": 1.53, "slope_cm-1_per_GPa": 1.7, "kinetic_energy_and_motion": "Ni 92%"}, {"frequency_cm-1": 213, "symmetry": "B1", "allowed_in": "neither Raman nor infrared", "gruneisen_parameter": 1.75, "slope_cm-1_per_GPa": 2.0, "kinetic_energy_and_motion": "Ni 96%"}, {"frequency_cm-1": 218, "symmetry": "E2", "allowed_in": "Raman", "gruneisen_parameter": 1.24, "slope_cm-1_per_GPa": 1.4, "kinetic_energy_and_motion": "Ni 48%, Mo 37%, O 15%"}, {"frequency_cm-1": 226, "symmetry": "E1", "allowed_in": "Raman and infrared", "gruneisen_parameter": 1.22, "slope_cm-1_per_GPa": 1.4, "kinetic_energy_and_motion": "Ni 47%, Mo 45%"}, {"frequency_cm-1": 251, "symmetry": "B1", "allowed_in": "neither Raman nor infrared", "gruneisen_parameter": 1.26, "slope_cm-1_per_GPa": 1.7, "kinetic_energy_and_motion": "Ni 91%"}, {"frequency_cm-1": 273, "symmetry": "A1", "allowed_in": "Raman and infrared", "gruneisen_parameter": 2.09, "slope_cm-1_per_GPa": 3.0, "kinetic_energy_and_motion": "Ni 75%"}, {"frequency_cm-1": 284, "symmetry": "E2", "allowed_in": "Raman", "gruneisen_parameter": 0.6, "slope_cm-1_per_GPa": 0.9, "kinetic_energy_and_motion": "O 80%, Mo 18%"}, {"frequency_cm-1": 299, "symmetry": "E1", "allowed_in": "Raman and infrared", "gruneisen_parameter": 0.44, "slope_cm-1_per_GPa": 0.7, "kinetic_energy_and_motion": "O 86%"}, {"frequency_cm-1": 319, "symmetry": "E1", "allowed_in": "Raman and infrared", "gruneisen_parameter": 1.27, "slope_cm-1_per_GPa": 2.1, "kinetic_energy_and_motion": "O 70%, Mo 27%; stretches Ni–O"}, {"frequency_cm-1": 328, "symmetry": "E2", "allowed_in": "Raman", "gruneisen_parameter": 1.54, "slope_cm-1_per_GPa": 2.7, "kinetic_energy_and_motion": "O 81%; stretches Ni–O"}, {"frequency_cm-1": 352, "symmetry": "E1", "allowed_in": "Raman and infrared", "gruneisen_parameter": 1.41, "slope_cm-1_per_GPa": 2.6, "kinetic_energy_and_motion": "Mo 66%, O 29%"}, {"frequency_cm-1": 360, "symmetry": "E2", "allowed_in": "Raman", "gruneisen_parameter": 1.22, "slope_cm-1_per_GPa": 2.3, "kinetic_energy_and_motion": "Mo 65%, O 25%"}, {"frequency_cm-1": 365, "symmetry": "B1", "allowed_in": "neither Raman nor infrared", "gruneisen_parameter": 0.64, "slope_cm-1_per_GPa": 1.2, "kinetic_energy_and_motion": "O 86%"}, {"frequency_cm-1": 374, "symmetry": "A1", "allowed_in": "Raman and infrared", "gruneisen_parameter": 0.75, "slope_cm-1_per_GPa": 1.5, "kinetic_energy_and_motion": "O 79%, Mo 17%"}, {"frequency_cm-1": 390, "symmetry": "A2", "allowed_in": "neither Raman nor infrared", "gruneisen_parameter": 1.42, "slope_cm-1_per_GPa": 2.9, "kinetic_energy_and_motion": "O 90%; stretches Mo–O"}, {"frequency_cm-1": 394, "symmetry": "B2", "allowed_in": "neither Raman nor infrared", "gruneisen_parameter": 1.24, "slope_cm-1_per_GPa": 2.6, "kinetic_energy_and_motion": "O 92%; stretches Mo–O"}, {"frequency_cm-1": 418, "symmetry": "B2", "allowed_in": "neither Raman nor infrared", "gruneisen_parameter": 1.74, "slope_cm-1_per_GPa": 3.8, "kinetic_energy_and_motion": "O 98%; stretches Mo–O"}, {"frequency_cm-1": 418, "symmetry": "A2", "allowed_in": "neither Raman nor infrared", "gruneisen_parameter": 1.6, "slope_cm-1_per_GPa": 3.5, "kinetic_energy_and_motion": "O 99%; stretches Mo–O"}, {"frequency_cm-1": 448, "symmetry": "E2", "allowed_in": "Raman", "gruneisen_parameter": 1.19, "slope_cm-1_per_GPa": 2.8, "kinetic_energy_and_motion": "O 84%, Mo 15%; stretches Mo–O"}, {"frequency_cm-1": 454, "symmetry": "E1", "allowed_in": "Raman and infrared", "gruneisen_parameter": 1.18, "slope_cm-1_per_GPa": 2.8, "kinetic_energy_and_motion": "O 99%; stretches Mo–O"}, {"frequency_cm-1": 454, "symmetry": "E2", "allowed_in": "Raman", "gruneisen_parameter": 1.16, "slope_cm-1_per_GPa": 2.8, "kinetic_energy_and_motion": "O 97%; stretches Mo–O"}, {"frequency_cm-1": 457, "symmetry": "E1", "allowed_in": "Raman and infrared", "gruneisen_parameter": 1.22, "slope_cm-1_per_GPa": 2.9, "kinetic_energy_and_motion": "O 86%; stretches Mo–O"}, {"frequency_cm-1": 457, "symmetry": "A1", "allowed_in": "Raman and infrared", "gruneisen_parameter": 1.11, "slope_cm-1_per_GPa": 2.7, "kinetic_energy_and_motion": "O 62%, Mo 37%"}, {"frequency_cm-1": 463, "symmetry": "B1", "allowed_in": "neither Raman nor infrared", "gruneisen_parameter": 0.89, "slope_cm-1_per_GPa": 2.2, "kinetic_energy_and_motion": "Mo 70%, O 28%"}, {"frequency_cm-1": 468, "symmetry": "A1", "allowed_in": "Raman and infrared", "gruneisen_parameter": 0.84, "slope_cm-1_per_GPa": 2.1, "kinetic_energy_and_motion": "Mo 56%, O 42%"}, {"frequency_cm-1": 487, "symmetry": "E1", "allowed_in": "Raman and infrared", "gruneisen_parameter": 1.23, "slope_cm-1_per_GPa": 3.1, "kinetic_energy_and_motion": "O 96%; stretches Mo–O"}, {"frequency_cm-1": 489, "symmetry": "E2", "allowed_in": "Raman", "gruneisen_parameter": 1.22, "slope_cm-1_per_GPa": 3.2, "kinetic_energy_and_motion": "O 97%; stretches Mo–O"}, {"frequency_cm-1": 500, "symmetry": "B1", "allowed_in": "neither Raman nor infrared", "gruneisen_parameter": 1.01, "slope_cm-1_per_GPa": 2.7, "kinetic_energy_and_motion": "O 77%, Mo 20%; stretches Ni–O"}, {"frequency_cm-1": 520, "symmetry": "E1", "allowed_in": "Raman and infrared", "gruneisen_parameter": 0.84, "slope_cm-1_per_GPa": 2.3, "kinetic_energy_and_motion": "O 92%; stretches Mo–O"}, {"frequency_cm-1": 523, "symmetry": "E2", "allowed_in": "Raman", "gruneisen_parameter": 0.82, "slope_cm-1_per_GPa": 2.3, "kinetic_energy_and_motion": "O 93%; stretches Mo–O"}, {"frequency_cm-1": 541, "symmetry": "A1", "allowed_in": "Raman and infrared", "gruneisen_parameter": 2.24, "slope_cm-1_per_GPa": 6.4, "kinetic_energy_and_motion": "O 93%; stretches Ni–O"}, {"frequency_cm-1": 566, "symmetry": "E2", "allowed_in": "Raman", "gruneisen_parameter": 1.65, "slope_cm-1_per_GPa": 4.9, "kinetic_energy_and_motion": "O 94%; stretches Ni–O and Mo–O"}, {"frequency_cm-1": 567, "symmetry": "E1", "allowed_in": "Raman and infrared", "gruneisen_parameter": 1.61, "slope_cm-1_per_GPa": 4.8, "kinetic_energy_and_motion": "O 95%; stretches Mo–O and Ni–O"}, {"frequency_cm-1": 581, "symmetry": "B1", "allowed_in": "neither Raman nor infrared", "gruneisen_parameter": 2.02, "slope_cm-1_per_GPa": 6.2, "kinetic_energy_and_motion": "O 98%; stretches Ni–O and Mo–O"}, {"frequency_cm-1": 648, "symmetry": "B1", "allowed_in": "neither Raman nor infrared", "gruneisen_parameter": 1.27, "slope_cm-1_per_GPa": 4.3, "kinetic_energy_and_motion": "O 96%; stretches Ni–O and Mo–O"}, {"frequency_cm-1": 659, "symmetry": "A1", "allowed_in": "Raman and infrared", "gruneisen_parameter": 1.37, "slope_cm-1_per_GPa": 4.8, "kinetic_energy_and_motion": "O 99%; stretches Ni–O and Mo–O"}, {"frequency_cm-1": 744, "symmetry": "A1", "allowed_in": "Raman and infrared", "gruneisen_parameter": 0.5, "slope_cm-1_per_GPa": 1.9, "kinetic_energy_and_motion": "O 92%; stretches Mo–O"}, {"frequency_cm-1": 745, "symmetry": "E1", "allowed_in": "Raman and infrared", "gruneisen_parameter": 1.06, "slope_cm-1_per_GPa": 4.2, "kinetic_energy_and_motion": "O 91%; stretches Mo–O and Ni–O"}, {"frequency_cm-1": 749, "symmetry": "E2", "allowed_in": "Raman", "gruneisen_parameter": 1.05, "slope_cm-1_per_GPa": 4.1, "kinetic_energy_and_motion": "O 91%; stretches Mo–O and Ni–O"}, {"frequency_cm-1": 753, "symmetry": "B1", "allowed_in": "neither Raman nor infrared", "gruneisen_parameter": 0.59, "slope_cm-1_per_GPa": 2.3, "kinetic_energy_and_motion": "O 95%; stretches Mo–O"}, {"frequency_cm-1": 800, "symmetry": "A1", "allowed_in": "Raman and infrared", "gruneisen_parameter": 0.91, "slope_cm-1_per_GPa": 3.9, "kinetic_energy_and_motion": "O 91%; stretches Mo–O and Ni–O"}, {"frequency_cm-1": 837, "symmetry": "B1", "allowed_in": "neither Raman nor infrared", "gruneisen_parameter": 0.85, "slope_cm-1_per_GPa": 3.7, "kinetic_energy_and_motion": "O 86%; stretches Mo–O"}], "bulk_modulus_GPa": 190, "percent_change_of_axes_for_1_percent_of_volume": {"a": 0.26, "c": 0.48}}, "ground_state": {"method": "r²SCAN+U", "program": "dft", "energy_above_hull_meV_per_atom": 127, "magnetic_order": "ferromagnetic", "kind_of_order_is_decided_in_this_method": false}, "notes_on_the_results": {"notes": ["A separate calculation of its harmonic spectrum, by frozen waves, found no imaginary mode at its own wavevectors.", "The remaining notes are on the crystal's structure and ground state.", "The magnetic order is undecided, since the lowest states are too close to rank with confidence."]}, "run_times": {"this_property": ["r²SCAN+U relaxation in a fixed cell, 5 runs (26 atoms, 196 k-points, spin-polarised): from 47 s (2 steps) to 2.5 min (6 steps) on 16 vCPUs, summing to 6.4 min.", "r²SCAN+U finite-difference Γ-point phonons with their ground state, 3 runs (26 atoms, 75 k-points, spin-polarised): 22 to 25 min each on 16 vCPUs (AMD EPYC), summing to 69 min.", "Together these used 20 vCPU-hours."]}}